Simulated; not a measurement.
{"formula": "PON9", "space_group": "P2_1/c", "property": "relaxed structure and formation energy", "method": {"name": "r²SCAN+rVV10", "program": "dft", "known_error": "On crystals of molecules or chains in our tests, it missed measured formation enthalpies by 0.07 eV per atom and volumes by 3% on average. Its competing phases and elements may have used any of our builds. Put on one zero, their energies agreed within 0.13 meV per atom in nine of ten, but about one magnetic run in fifty ended in another state."}, "notes": ["The hull is built from a list of measured and predicted phases of these elements, in the same method. Most of those were relaxed by a learned potential and then loosely by DFT, which in a few left the potential's cell as it was.", "The cohesive energy is relative to free atoms, and not to free molecules.", "A label such as N1 counts that element's sites, in the structure's order.", "The formation energy is relative to black P (measured enthalpies usually start from red P or else from white P, which lies higher), O₂ molecules and N₂ molecules.", "Our list of phases has no other structure of this formula, so none was compared.", "In a crystal of molecules, the gap in r²SCAN+rVV10 was typically 35 to 45% narrower than by G₀W₀ in our tests."], "structure": {"cell": {"a": 6.969, "b": 12.02, "c": 7.641, "beta": 111.58}, "sites": [["P", "4e", 0.156, 0.111, 0.1752], ["O", "4e", 0.0862, 0.1107, 0.9694], ["N", "4e", 0.0306, 0.6117, 0.235], ["N", "4e", 0.2125, 0.6116, 0.3408], ["N", "4e", 0.2223, 0.6451, 0.9312], ["N", "4e", 0.2564, 0.5695, 0.8611], ["N", "4e", 0.272, 0.1022, 0.6627], ["N", "4e", 0.2821, 0.1907, 0.7128], ["N", "4e", 0.3151, 0.0097, 0.2929], ["N", "4e", 0.3126, 0.216, 0.2841], ["N", "4e", 0.3835, 0.6123, 0.4232]], "relaxed_in": "r²SCAN+rVV10", "before_relaxation": {"source": "a measured one from the Crystallography Open Database", "space_group": "P2_1/c", "cell": {"a": 7.059, "b": 12.19, "c": 7.748, "beta": 111.92}, "sites": [["P", "4e", 0.1629, 0.111, 0.1808], ["O", "4e", 0.0904, 0.1127, 0.9781], ["N", "4e", 0.0186, 0.6105, 0.229], ["N", "4e", 0.1997, 0.6105, 0.3396], ["N", "4e", 0.217, 0.642, 0.9238], ["N", "4e", 0.2553, 0.5681, 0.8572], ["N", "4e", 0.2704, 0.1071, 0.6708], ["N", "4e", 0.2846, 0.1939, 0.7196], ["N", "4e", 0.3197, 0.0101, 0.2922], ["N", "4e", 0.3207, 0.2124, 0.2908], ["N", "4e", 0.367, 0.6111, 0.4242]]}}, "values": {"formation_energy_eV_per_atom": 0.232, "energy_above_hull_meV_per_atom": 627, "cohesive_energy_eV_per_atom": 4.27, "band_gap_eV": 4.37, "gap_is_direct": false, "least_direct_gap_eV": 4.38, "density_g_per_cm3": 1.93, "volume_Å3_per_atom": 13.53, "magnetic_order": "none", "dimensions_of_bonding": 0, "is_polar": false, "nearest_neighbours_Å": {"N–N": 1.12, "P–O": 1.47}, "neighbours": {"P": "1 O at 1.47 Å and 3 N (1 at 1.67 and 2 at 1.68 Å)", "O": "1 P at 1.47 Å", "N1, N7 and N8": "1 N at 1.23 Å and 1 P at 1.67 to 1.68 Å (N–N–P 119 to 122°)", "N2, N4 and N6": "2 N at 1.12 to 1.23 Å (173 to 174° apart)", "N3, N5 and N9": "1 N at 1.12 Å"}, "lowest_mixture_of_other_formulas": [{"formula": "N2", "space_group": "P4_2/mnm", "share_of_atoms": 0.727, "formation_energy_eV_per_atom": -0.047, "structure_is_from": "the Materials Project"}, {"formula": "PON", "space_group": "I2_12_12_1", "share_of_atoms": 0.273, "formation_energy_eV_per_atom": -1.325, "structure_is_from": "the Materials Project"}], "energy_above_that_mixture_meV_per_atom": 627}, "measured": ["Measured at 140 K: a = 7.059 Å, b = 12.190 Å, c = 7.748 Å and β = 111.92° (Inorganic Chemistry, 2011; COD 4326765). The relaxed volume is 3.8% smaller. In the measured cell, the relaxed fractional coordinates put every atom within 0.12 Å of its measured place.", "Measured: volume 14.06 Å³/atom (140 K, diffraction)."], "notes_on_the_results": {"notes": ["DFT reaches this structure both by itself and after a learned potential has taken the relaxation's first steps. No distortion of lower symmetry was looked for, except any that an order of spins or orbitals brings, so the crystal may be unstable against one.", "The strongest bonds, judged by their lengths, form separate PON₉ groups, and the shortest contact between those is O–N at 2.81 Å.", "The relaxed crystal is itself among the listed phases, and the Materials Project or the COD lists a sample in its space group.", "No moments survive from a start with parallel spins.", "The band gap is indirect, from Γ to a point near k = (0, 0, 0.2). At their nearest, the two edges' k-points lie 0.18 Å⁻¹ apart. The least direct gap lies at a point near k = (0.01, 0, 0.14). Here k is in the reciprocal axes of the conventional cell."]}, "run_times": {"relaxation_and_ground_state": ["The learned potential PET-MAD, first guess at the structure, which DFT may not use (44 atoms): 18 s on 4 vCPUs (Intel Xeon).", "r²SCAN+rVV10 single point, 2 runs (44 atoms, 20 k-points, spin-polarised): 29 to 37 s each on 4 vCPUs (Intel Xeon).", "r²SCAN+rVV10 relaxation, 2 runs (44 atoms): 9 s (12 k-points, 9 steps) and 17 s (20 k-points, 12 steps) on 16 vCPUs (AMD EPYC).", "r²SCAN+rVV10 relaxation (44 atoms, 72 k-points, 2 steps): 4 s on one H100 GPU.", "r²SCAN+rVV10 single point with band energies, 2 runs (44 atoms, 20 k-points): 15 s (bands at 30 k-points) and 34 s (bands at 69 k-points) on 16 vCPUs (Intel Xeon).", "Together these used 26 vCPU-minutes and 4 s of an H100."]}}